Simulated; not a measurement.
{"material": "amorphous Ge₂₈Sn₁₁Te₆₁", "family": "selector and phase-change alloys", "design": {"base": "Te", "second": "Sn", "second_percent": 11, "third": "Ge", "third_percent": 28, "fourth": null, "fourth_percent": 0}, "nominal_atomic_percent": {"Ge": 28.0, "Sn": 11.0, "Te": 61.0}, "method": "One cell of this glass, which learned potentials quenched from the melt and DFT then relaxed. One cell's values scatter about the glass's. The melts were cooled under a load, which was chosen to bring six trial glasses near their measured densities. So fast a quench leaves more disorder than a real glass has, and the composition may really crystallise or unmix. VASP then calculated the cells in r²SCAN+rVV10 at one k-point, without spin. A cell counts as relaxed if no force is over 0.15 eV/Å. A learned potential proposes how the ions follow a strain or a field, and directions in which it slides are pinned. That can leave one cell's modulus a fifth too high. The moduli are Voigt's averages, an upper bound. Neighbours are counted within 0.4 Å of the sum of their covalent radii but not across four-membered rings, and their means are over the atoms. The mean bond length averages each kind of bond's median. The formation energy is from the elements' crystals and molecules, whose runs had their own cutoff and k-meshes, with no correction. The electrons' responses are plain r²SCAN's. The spectrum is of independent electrons on a finer mesh, with the empty bands raised by HSE06's shift. Tauc's line is fitted where α is 100,000 to 400,000 per cm. The index is at 1550 nm, from that spectrum alone. The index leaves out the defects' absorption, below the Tauc gap or under 0.25 eV in r²SCAN. A nearly gapless cell's index can be a fifth from the others'.", "check_against_measurements": {"summary": "Against measurements on chalcogenide films and glasses, this method's mean error, and its root-mean-square error in a change, were: density 3% low and 4% (32 cases, and 1 with no value); Young's modulus 14% low and 20% (32 cases); index 7% high and 11% (18 cases); dielectric constant κ 4% high and 24% (8 cases, and 2 with no value); Tauc gap 22% low and 29% (27 cases). Over amorphous materials of all sorts, they were 1% high and 2% for 50 bond lengths, and 1% high and 13% for 53 coordination numbers. Between like materials the Tauc gap did no better than predicting no change. There were too few cases to judge dielectric constant κ. No formation energy or thermal conductivity was compared.", "properties": {"density": {"bar": "met", "least_change_taken_as_resolved": "10%"}, "Young's modulus": {"bar": "missed, with an error in a change of 20%, against a bar of 13% and 44% for predicting no change", "least_change_taken_as_resolved": "22%"}, "refractive index": {"bar": "missed, with an error in a change of 11%, against a bar of 3.5% and 22% for predicting no change", "least_change_taken_as_resolved": "13%"}, "mean bond length": {"bar": "missed, with an error in a change of 2.7% among films, against a bar of 2% and 22% for predicting no change", "least_change_taken_as_resolved": "4%"}, "mean coordination number": {"bar": "missed, with an error in a change of 13% (15% among films), against a bar of 10% and 69% for predicting no change", "least_change_taken_as_resolved": "17%"}}, "failed": {"Tauc gap, between like materials": "an error in a change of 29%, against a bar of 9% and 24% for predicting no change"}}, "atoms_in_the_cell": {"Ge": 28, "Sn": 11, "Te": 61}, "density_g_per_cm3": 5.516, "youngs_modulus_gpa": 23.575, "mean_coordination": 2.86, "mean_bond_length_angstrom": 2.756, "formation_energy_ev_per_atom": 0.0, "refractive_index": 4.464, "tauc_gap_ev": 0.398, "bulk_modulus_gpa": 18.146, "shear_modulus_gpa": 9.184, "hse06_gap_between_levels_at_gamma_ev": 0.321, "failures": ["It gave no response to a field. Its gap in r²SCAN is under 0.25 eV, which is too narrow for a finite field."], "structure_from_the_learned_potential": {"cubic_cell_side_angstrom": 14.851, "positions_angstrom": {"Ge": [[6.478, 9.047, 4.177], [12.91, 6.989, 6.202], [8.766, 12.162, 3.899], [1.909, 0.342, 10.775], [2.252, 8.052, 13.179], [13.931, 9.147, 11.502], [10.792, 12.23, 10.999], [9.089, 4.201, 10.594], [3.607, 5.645, 1.123], [2.827, 14.766, 13.874], [7.133, 10.816, 1.196], [9.37, 2.706, 14.637], [10.004, 0.764, 11.64], [0.377, 14.732, 4.519], [14.293, 12.296, 9.125], [5.595, 7.814, 7.36], [8.287, 8.295, 13.337], [8.477, 5.308, 0.383], [6.902, 5.812, 3.755], [8.16, 10.032, 9.028], [6.599, 1.369, 5.54], [0.264, 6.788, 14.491], [1.761, 3.491, 12.903], [12.564, 12.093, 4.081], [9.606, 0.761, 9.161], [14.649, 4.896, 2.889], [3.364, 0.429, 5.743], [1.932, 5.659, 10.193]], "Sn": [[5.863, 2.166, 11.817], [14.553, 12.607, 0.747], [2.792, 11.269, 10.65], [4.843, 7.993, 10.996], [11.225, 9.887, 14.658], [3.559, 4.133, 6.884], [12.973, 8.414, 2.417], [9.881, 3.227, 4.445], [4.836, 12.701, 3.18], [11.844, 0.837, 2.809], [14.651, 3.231, 9.095]], "Te": [[13.368, 3.354, 4.514], [7.974, 0.639, 13.262], [7.255, 3.966, 5.802], [8.214, 10.878, 13.682], [3.773, 8.348, 5.565], [12.975, 14.14, 5.673], [13.301, 8.528, 8.321], [8.186, 1.976, 2.201], [11.656, 1.756, 8.037], [0.876, 14.393, 8.538], [6.269, 4.0, 1.711], [8.861, 9.563, 2.633], [4.215, 1.984, 14.494], [8.863, 0.064, 5.305], [9.61, 5.755, 2.953], [10.976, 8.206, 4.734], [7.712, 2.539, 9.124], [3.77, 5.81, 4.498], [11.18, 9.758, 11.604], [11.585, 13.93, 12.811], [0.233, 10.476, 7.415], [4.054, 13.899, 11.648], [2.714, 12.825, 0.676], [6.592, 7.336, 0.156], [1.284, 2.075, 5.628], [7.908, 7.924, 10.757], [10.536, 7.084, 13.891], [4.847, 1.008, 3.634], [14.276, 9.367, 14.22], [7.916, 7.673, 6.316], [1.053, 5.48, 7.631], [11.856, 1.812, 0.093], [12.927, 5.682, 1.092], [5.208, 0.394, 7.585], [8.143, 12.322, 10.623], [5.414, 10.04, 8.789], [5.124, 5.726, 8.813], [4.806, 9.931, 1.824], [14.768, 10.995, 3.252], [7.319, 13.343, 1.68], [14.688, 0.438, 2.04], [1.983, 7.75, 1.532], [10.207, 6.152, 9.233], [0.058, 7.202, 4.337], [11.774, 12.814, 8.664], [3.66, 5.66, 13.142], [1.827, 8.316, 10.43], [11.256, 12.819, 1.98], [0.429, 0.579, 12.95], [6.458, 11.518, 5.428], [7.184, 4.801, 12.264], [4.119, 10.109, 12.993], [8.48, 13.584, 7.919], [2.75, 2.769, 10.281], [14.488, 4.981, 11.516], [11.082, 3.12, 11.859], [1.787, 3.708, 1.594], [2.222, 12.963, 5.117], [11.113, 10.796, 5.816], [14.79, 11.735, 11.627], [11.786, 4.717, 7.259]]}}, "structure_relaxed_by_dft": {"cubic_cell_side_angstrom": 14.961, "positions_angstrom": {"Ge": [[6.599, 9.166, 4.229], [13.241, 6.59, 6.177], [9.133, 12.229, 4.019], [1.946, 0.373, 10.759], [2.069, 8.075, 13.034], [13.994, 9.189, 11.629], [10.824, 12.307, 11.033], [9.055, 4.265, 10.856], [3.578, 5.688, 0.96], [2.803, 14.931, 13.91], [7.378, 10.964, 1.256], [9.462, 2.714, 14.885], [9.923, 0.711, 11.875], [0.505, 14.851, 4.521], [14.328, 12.347, 9.188], [5.611, 7.977, 7.438], [8.241, 8.356, 13.447], [8.3, 5.302, 0.331], [6.939, 5.882, 3.743], [8.236, 10.034, 8.966], [6.718, 1.472, 5.676], [0.121, 6.837, 14.506], [1.664, 3.581, 12.873], [12.805, 12.066, 4.093], [9.564, 0.741, 9.382], [14.716, 4.904, 2.922], [3.463, 0.406, 5.75], [1.937, 5.684, 9.993]], "Sn": [[5.804, 2.134, 11.867], [14.737, 12.677, 0.775], [2.636, 11.392, 10.739], [4.9, 8.205, 11.158], [11.194, 10.048, 14.623], [3.686, 4.234, 6.747], [13.048, 8.429, 2.433], [9.93, 3.468, 4.503], [5.13, 12.873, 3.248], [11.952, 0.809, 2.94], [14.548, 3.339, 9.033]], "Te": [[13.331, 3.402, 4.534], [7.926, 0.768, 13.553], [7.219, 4.107, 5.86], [8.12, 10.956, 13.727], [3.797, 8.528, 5.63], [13.263, 14.111, 5.716], [13.512, 8.392, 8.235], [8.26, 2.05, 2.398], [11.95, 1.387, 8.556], [0.803, 14.44, 8.573], [6.242, 4.02, 1.761], [9.044, 9.696, 2.78], [4.118, 2.149, 14.431], [8.977, 0.16, 5.484], [9.635, 5.79, 2.815], [11.191, 8.005, 4.829], [7.878, 2.681, 9.141], [3.851, 6.032, 4.466], [11.282, 9.817, 11.589], [11.595, 13.956, 12.916], [0.234, 10.498, 7.538], [4.065, 13.926, 11.77], [2.811, 13.103, 0.742], [6.528, 7.426, 0.242], [1.411, 2.058, 5.73], [8.082, 7.909, 10.758], [10.498, 7.198, 14.09], [5.023, 1.025, 3.692], [14.166, 9.422, 14.383], [7.99, 7.88, 6.473], [1.036, 5.408, 7.469], [11.915, 1.735, 0.204], [13.019, 5.74, 1.091], [5.206, 0.531, 7.664], [8.197, 12.356, 10.671], [5.491, 10.2, 8.924], [5.1, 5.81, 8.793], [4.972, 10.195, 1.816], [0.08, 11.031, 3.242], [7.647, 13.484, 1.805], [14.78, 0.431, 2.06], [2.016, 7.859, 1.209], [10.32, 6.231, 9.681], [0.161, 7.243, 4.211], [11.805, 12.933, 8.672], [3.575, 5.725, 13.117], [2.137, 8.357, 10.117], [11.494, 12.872, 1.992], [0.404, 0.556, 12.883], [6.675, 11.65, 5.447], [7.036, 4.824, 12.389], [3.819, 10.231, 13.114], [8.491, 13.732, 8.013], [2.74, 2.863, 10.349], [14.59, 5.158, 11.348], [10.988, 3.106, 12.175], [1.798, 3.756, 1.69], [2.372, 13.042, 5.107], [11.384, 10.664, 5.804], [14.764, 11.81, 11.725], [11.734, 4.198, 7.933]]}}, "run_times": ["melt and quench on a learned NEP in LAMMPS, and an anneal on PET-MAD-S 1.6, 6 runs (100 atoms): 833 to 1,293 s each on 4 vCPUs (AMD EPYC).", "r²SCAN+rVV10 relaxation in VASP, 6 runs (100 atoms): 770 to 3,527 s each on 16 vCPUs (AMD EPYC, Intel Xeon).", "r²SCAN response to a field in VASP, with no result, 3 runs: 52 to 130 s each on 16 vCPUs (AMD EPYC, Intel Xeon).", "r²SCAN+rVV10 elastic constants in VASP, 5 runs (100 atoms): 915 to 1,855 s each on 16 vCPUs (AMD EPYC, Intel Xeon).", "HSE06 levels in VASP, 4 runs (100 atoms): 188 to 293 s each on 16 vCPUs (AMD EPYC, Intel Xeon).", "r²SCAN optical spectrum in VASP, 4 runs (100 atoms): 393 to 864 s each on 16 vCPUs (AMD EPYC).", "r²SCAN response to a field in VASP (100 atoms): 2,706 s on 16 vCPUs (Intel Xeon).", "r²SCAN+rVV10 force constants in VASP (100 atoms): 825 s on 16 vCPUs (AMD EPYC).", "r²SCAN+rVV10 elastic constants in VASP, with no result: 1,502 s on 16 vCPUs (AMD EPYC)."]}